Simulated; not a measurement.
{"formula": "Na2PbNpO6", "space_group": "P2_1/c", "property": "magnetic ordering temperature, exchange couplings and magnons", "method": {"name": "r²SCAN fit to collinear orders' energies, with a classical Monte Carlo", "program": "The DFT code and UppASD 6.0.2", "known_error": "Our tests had too few crystals with such spins to give its error."}, "notes": ["These values belong to the calculated collinear order, which may well not be the real one, and another order would have others.", "The couplings are from the energies of collinear orders, with the relaxed crystal held. 17 runs were made, in cells of up to 40 atoms. The k-meshes have 16 to 36 points.", "The Curie–Weiss temperature is much rougher than an ordering temperature, and can have the wrong sign where couplings compete.", "With the same couplings, quantum spins S would have mean-field and Curie–Weiss temperatures (S + 1)/S times as large as these classical ones.", "The remaining notes are on the crystal's structure and ground state.", "A partly filled 5f shell has several states in r²SCAN, and a calculation can end in one that is up to 0.1 eV per atom above the lowest, with another gap and another ranking of the magnetic orders.", "The ground state's moments on neptunium are the spins alone, without the orbital moments that spin–orbit coupling brings. The real moments on neptunium, and their order, may be quite different, or they may vanish.", "r²SCAN puts the filled 5f levels of neptunium too high and the empty ones too low, so the real gap may be much wider than r²SCAN's, as it was by 1.5 to 2 eV in our tests of three dioxides.", "With spin–orbit coupling a gap in r²SCAN is usually too narrow, so it needn't be nearer the real one than the gap without.", "r²SCAN can choose the wrong magnetic order, or give one to a crystal that really has none."], "caution": "Some of these results are doubtful; see the notes after them.", "values": {"neel_temperature_K": null}, "structure": {"cell": {"a": 5.667, "b": 5.808, "c": 9.89, "beta": 124.86}, "sites": [["Na", "4e", 0.2394, 0.0425, 0.7488], ["Pb", "2a", 0, 0, 0], ["Np", "2d", 0.5, 0, 0.5], ["O", "4e", 0.1546, 0.1947, 0.4498], ["O", "4e", 0.2565, 0.7094, 0.4459], ["O", "4e", 0.3566, 0.0352, 0.2564]], "relaxed_in": "r²SCAN", "starting_structure": "a calculated one from the Alexandria database"}, "ground_state": {"method": "r²SCAN", "program": "dft", "energy_above_hull_meV_per_atom": 26, "magnetic_order": "antiferromagnetic"}, "notes_on_the_results": {"notes": ["Because of the f moments of Np, none of the figures below is given as a value.", "They are fitted to E = −Σ J e·e over pairs of unit vectors, so a positive J favours parallel spins. There are 6 couplings, out to 8.1 Å, which take in those of longer bonds. The fit has no separate term for one bond within that reach, at 8.11 Å, so its coupling is either missing or taken in by others. The fit misses the energies by 0.00 meV per spin, where those energies span 2.3 meV per spin. The spins are Np 1.0 μB, by the orders' net moments. Spin–orbit coupling is left out, and the functional describes the f moments of Np badly, so what follows may be far from the truth. One of the orders lies 0.12 meV per spin below the calculated order.", "The chief couplings in meV, each with the first atom's number of such neighbours and how their spins lie: Np–Np −0.22 (2 at 5.67 Å, parallel), −0.28 (4 at 5.74 Å, opposed), −0.27 (4 at 5.74 Å, opposed), −0.39 (2 at 5.81 Å, parallel), +0.14 (2 at 8.11 Å, parallel), +0.07 (2 at 8.11 Å, parallel).", "All of one atom's couplings add up to: Np +1.40 meV. In such a sum each counts as positive where it favours this order. In the model, parallel spins lie 2.2 meV per spin above this order, with the structure held.", "Cooled in UppASD, the model ends in another collinear order, 0.12 meV per spin below this order. That gain is 14.5% of the cooled state's energy. In that state the Np–Np pairs at 5.74 Å that are opposed in this order have a mean cosine of 0.00, and the Np–Np pairs at 5.81 Å that are parallel in this order have a mean cosine of −1.00.", "In a classical Monte Carlo (UppASD) the cooled state orders at 3.6 K, against 6.3 K in mean field. That state isn't the collinear order that was calculated. The Curie–Weiss temperature is −12 K for these classical spins."]}, "run_times": {"this_property": ["r²SCAN single point, 16 runs (spin-polarised): from 24 s (40 atoms, 18 k-points) to 89 s (40 atoms, 16 k-points) on 16 vCPUs, summing to 12 min.", "r²SCAN single point (20 atoms, 36 k-points, spin-polarised): 60 s on 4 vCPUs (Intel Xeon).", "UppASD, classical Heisenberg Monte Carlo temperature scan with the model's ground state (2 spins and 16 couplings per cell, supercells of some thousands of spins): 21 s on 16 vCPUs (Intel Xeon).", "Together these used 3.4 vCPU-hours."]}}